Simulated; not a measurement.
{"material": "P6/mmm ZrB₂(10-11) on Fm-3m TiN(100)", "family": "joints between two conductors", "design": {"substrate": "TiN", "film": "ZrB2", "fit": 1}, "method": "One abrupt interface between two stoichiometric slabs in vacuum, at 0 K, with the film strained to the substrate. Indices are on the axes of each space group's standard setting. Each crystal was relaxed beforehand in r²SCAN+rVV10 in VASP. The learned potential PET-MAD ranked its faces and endings, and with D3 chose the arrangement, and but for magnetic metals and some other magnets set the film's thinning and inner displacements and each slab's far face, which DFT holds as they are. r²SCAN+rVV10 in our DFT code (PAW, 480 eV, dipole correction) relaxed up to 6 Å on each side of the interface, and the same atoms of each slab alone, for up to three pairs of endings. The values are those of the pair with the highest work of separation less the cost of its two cuts, which is the potential's less what the bare slabs gain in DFT.", "check_against_measurements": {"summary": "The works were compared with published values for 30 pairs. The 6 pairs of solid elements, whose values rest on estimated surface energies, were 0.27 J/m² off (root mean square), but the 24 of a metal on a carbide, nitride or boride, mostly measured as liquid drops and then raised by 28% (the median by which the solid metals' calculated surface energies exceed their liquids' measured surface tensions), were 1.3 J/m² too high on average, and their differences hardly beat predicting none (1.15 against 1.26 J/m²). The work functions of 41 faces, nearly all of elements, were 0.31 eV off, and 0.11 eV too low on average. Works between other compounds, and the distance, are unchecked. About a fifth of the library was added after this comparison: most of its magnets, ordered alloys and semimetals, every crystal of over 24 atoms, and those with Pr, Nd or a noble gas.", "properties": {"work of separation": {"bar": "missed, with an error in a change of 1.18 J/m², against a bar of 0.45 and 1.44 for predicting no change", "least_change_taken_as_resolved": "1.45 J/m²"}, "contact potential": {"bar": "missed, with an error in a change of 0.41 eV, against a bar of 0.30 and 0.82 for predicting no change", "least_change_taken_as_resolved": "0.45 eV"}}}, "warnings": ["Nothing tests how far the two crystals would react in time, or whether this interface could be grown. Other faces, endings or oxygen contents can give very different values."], "substrate": {"formula": "TiN", "space_group": "Fm-3m", "lattice_lengths_A": [4.233, 4.233, 4.233], "face": "(100)", "cells_in_the_ending": 1, "outer_planes_before_relaxing": "TiN, TiN at 2.1 Å", "on_the_relaxed_bare_face": "each element's outermost atom lies at a depth of 0.0 Å for N and 0.2 Å for Ti", "bare_work_function_eV": 2.84}, "film": {"formula": "ZrB2", "space_group": "P6/mmm", "lattice_lengths_A": [3.165, 3.165, 3.547], "face": "(10-11)", "cells_in_the_ending": 1, "outer_planes_before_relaxing": "B, Zr at 0.4 Å, B at 0.7 Å, B at 2.2 Å", "on_the_relaxed_bare_face": "each element's outermost atom lies at a depth of 0.0 Å for B and 0.2 Å for Zr", "note": "The lattice lengths are the unstrained crystal's, and the bare levels the strained film's.", "bare_work_function_eV": 4.12}, "fit": "5 cells of ZrB₂(10-11) on 8 of TiN(100), with [01-1-1] along [01-3], in 71.7 Å² and 186 atoms; the film is strained by +2.8% and −1.8% in the plane and +0.0% along its normal", "values": {"work_of_separation_J_per_m2": 2.31, "shortest_distance_across_A": 2.26, "contact_potential_eV": 1.28}, "standard_errors": {}, "definitions": {"work_of_separation_J_per_m2": "The energy to part the interface into two relaxed slabs, with the film still strained.", "shortest_distance_across_A": "The shortest distance between an atom of the substrate and one of the film.", "contact_potential_eV": "The film's work function less the substrate's, on the bare faces that join."}, "search": ["the learned potential PET-MAD, with D3's dispersion, relaxed 32 placings, and has a work of separation of 2.56 J/m² for this one", "TiN ends, before relaxing and in one cell of its face, in TiN, TiN at 2.1 Å", "ZrB₂ ends, before relaxing and in one cell of its face, in B, Zr at 0.4 Å, B at 0.7 Å, B at 2.2 Å"], "other_endings": [], "bonding": "shortest distance across 2.26 Å (B–Ti, the film's atom first); contacts within 1.17 times their covalent radii and 0.7 Å of both atoms' shortest: B–Ti 11.2 per nm² at 2.26–2.82 Å, Zr–N 7.0 per nm² at 2.37–2.72 Å, Zr–Ti 11.2 per nm² at 2.93–3.14 Å", "structure": {"cell_A": [[2.993, 5.986, 0.0], [-8.979, 5.986, 0.0], [0.0, 0.0, 38.4]], "symbols": "Ti N Ti N Ti N Ti N Ti N Ti N Ti N Ti N Ti N Ti N Ti N Ti N Ti N Ti N Ti N Ti N Ti N Ti N Ti N Ti N Ti N Ti N Ti N Ti N Ti N Ti N Ti N Ti N Ti N Ti N Ti N Ti N Ti N Ti N Ti N Ti N Ti N Ti N Ti N Ti N Ti N Ti N Ti N Ti N Ti N Ti N Ti N Ti N B Zr B B Zr B B Zr B B Zr B B Zr B B Zr B B Zr B B Zr B B Zr B B Zr B B Zr B B Zr B B Zr B B Zr B B Zr B B Zr B B Zr B B Zr B B Zr B B Zr B B Zr B B Zr B B Zr B B Zr B B Zr B B Zr B B Zr B B Zr B B Zr B B Zr B", "substrate_atoms": 96, "positions_from_the_learned_potential_A": [[-4.49, 7.48, 7.32], [-5.98, 5.99, 7.13], [-5.99, 5.98, 9.32], [-4.49, 7.48, 9.3], [-4.49, 7.48, 11.4], [-5.99, 5.98, 11.43], [-5.98, 5.99, 13.54], [-4.49, 7.48, 13.53], [-4.52, 7.48, 15.68], [-5.97, 5.99, 15.66], [-5.96, 5.93, 17.78], [-4.51, 7.55, 17.82], [-4.49, 10.47, 7.32], [-5.98, 8.98, 7.13], [-5.99, 8.98, 9.32], [-4.49, 10.47, 9.3], [-4.49, 10.47, 11.4], [-5.99, 8.98, 11.43], [-6.0, 8.97, 13.54], [-4.49, 10.47, 13.49], [-4.5, 10.47, 15.58], [-6.0, 8.98, 15.69], [-6.06, 9.08, 17.88], [-4.44, 10.47, 17.58], [-1.5, 4.49, 7.32], [-2.99, 2.99, 7.13], [-3.0, 2.99, 9.32], [-1.5, 4.49, 9.3], [-1.5, 4.49, 11.4], [-2.99, 2.99, 11.43], [-2.99, 3.0, 13.53], [-1.5, 4.49, 13.53], [-1.51, 4.49, 15.68], [-2.98, 2.99, 15.61], [-2.95, 2.95, 17.68], [-1.51, 4.5, 17.85], [-1.5, 7.48, 7.32], [-2.99, 5.99, 7.13], [-3.0, 5.98, 9.32], [-1.5, 7.48, 9.3], [-1.5, 7.48, 11.4], [-2.99, 5.98, 11.43], [-3.0, 5.98, 13.54], [-1.5, 7.48, 13.49], [-1.51, 7.47, 15.59], [-3.0, 5.99, 15.7], [-3.05, 6.02, 17.95], [-1.49, 7.51, 17.62], [-4.49, 4.49, 7.32], [-2.99, 8.98, 7.13], [-3.0, 8.98, 9.32], [-4.49, 4.49, 9.3], [-4.49, 4.49, 11.4], [-2.99, 8.98, 11.43], [-3.0, 8.98, 13.53], [-4.49, 4.49, 13.52], [-4.46, 4.5, 15.66], [-2.99, 8.97, 15.6], [-3.02, 8.98, 17.58], [-4.48, 4.39, 17.8], [-7.48, 7.48, 7.32], [-8.98, 5.99, 7.13], [2.99, 5.98, 9.32], [-7.48, 7.48, 9.3], [-7.48, 7.48, 11.4], [-5.99, 11.97, 11.43], [-0.0, 0.0, 13.53], [-7.48, 7.48, 13.54], [-7.47, 7.49, 15.69], [-8.97, 5.98, 15.61], [-5.93, 11.91, 17.65], [-7.48, 7.42, 17.85], [1.5, 4.49, 7.32], [0.0, 2.99, 7.13], [-0.0, 2.99, 9.32], [1.5, 4.49, 9.3], [1.49, 4.49, 11.4], [-0.0, 2.99, 11.43], [0.0, 3.0, 13.55], [1.5, 4.49, 13.53], [1.49, 4.48, 15.67], [0.01, 3.0, 15.69], [-0.01, 2.95, 17.87], [1.47, 4.58, 17.75], [-1.5, 1.49, 7.32], [0.0, 5.99, 7.13], [-0.0, 5.98, 9.32], [-1.5, 1.49, 9.3], [-1.5, 1.5, 11.4], [-0.0, 5.98, 11.43], [-0.0, 5.98, 13.54], [-1.49, 1.5, 13.5], [-1.48, 1.5, 15.62], [-0.0, 5.98, 15.63], [-0.07, 6.07, 17.64], [-1.48, 1.45, 17.68], [-2.36, 1.95, 31.27], [-0.23, 5.57, 31.02], [-1.06, 7.91, 30.78], [-4.44, 3.0, 29.24], [-2.29, 1.77, 28.84], [-0.14, 5.33, 28.53], [-0.52, 6.38, 27.07], [-1.36, 8.74, 26.71], [-2.2, 1.52, 26.36], [-2.58, 2.56, 24.92], [-0.42, 6.11, 24.55], [-1.26, 8.48, 24.2], [1.35, 5.93, 22.74], [-2.49, 2.31, 22.42], [-0.31, 5.87, 22.02], [-0.7, 6.93, 20.57], [1.46, 5.68, 20.19], [-2.45, 2.15, 20.02], [-2.36, 6.74, 31.27], [-3.22, 4.37, 31.02], [-4.06, 6.72, 30.78], [-4.44, 7.79, 29.24], [-2.29, 6.56, 28.84], [-3.13, 4.14, 28.53], [-3.51, 5.18, 27.07], [-4.35, 7.55, 26.71], [-2.2, 6.31, 26.36], [-2.58, 7.35, 24.92], [-3.41, 4.92, 24.56], [-4.25, 7.28, 24.2], [-1.64, 4.73, 22.74], [-2.48, 7.1, 22.41], [-3.31, 4.67, 22.03], [-3.71, 5.74, 20.61], [-1.54, 4.52, 20.16], [-2.4, 6.84, 20.05], [-5.35, 5.55, 31.27], [-3.22, 9.16, 31.02], [-7.05, 5.52, 30.78], [-7.44, 6.59, 29.24], [-5.28, 5.36, 28.84], [-3.13, 8.93, 28.53], [-3.51, 9.97, 27.07], [-7.34, 6.35, 26.71], [-5.19, 5.11, 26.36], [-5.57, 6.15, 24.92], [-3.41, 9.71, 24.55], [-7.25, 6.09, 24.19], [-4.64, 3.53, 22.74], [-5.48, 5.9, 22.43], [-3.32, 9.46, 22.02], [-6.71, 4.53, 20.57], [-4.53, 3.39, 20.2], [-5.45, 5.73, 20.09], [-5.35, 10.33, 31.27], [-6.21, 7.96, 31.02], [1.93, 4.32, 30.78], [1.54, 5.39, 29.24], [-5.28, 10.15, 28.84], [-6.12, 7.73, 28.53], [-6.5, 8.77, 27.07], [1.63, 5.15, 26.71], [-5.19, 9.9, 26.36], [-5.57, 10.94, 24.92], [-6.4, 8.51, 24.55], [1.74, 4.89, 24.19], [-4.63, 8.32, 22.74], [-5.48, 10.69, 22.4], [-6.3, 8.27, 22.02], [-6.68, 9.32, 20.57], [-4.53, 8.04, 20.18], [-5.4, 10.46, 19.96], [0.64, 3.15, 31.27], [-0.23, 0.78, 31.02], [-1.06, 3.13, 30.78], [-1.45, 4.2, 29.24], [0.7, 2.97, 28.84], [-0.14, 0.55, 28.53], [-0.52, 1.59, 27.07], [-1.36, 3.95, 26.71], [0.8, 2.72, 26.36], [0.42, 3.76, 24.92], [-0.42, 1.32, 24.56], [-1.26, 3.69, 24.19], [-7.63, 7.13, 22.74], [0.51, 3.5, 22.42], [-0.33, 1.07, 22.03], [-0.74, 2.15, 20.62], [-7.55, 6.98, 20.18], [0.56, 3.28, 20.09]], "relaxed_positions_A": [[-4.49, 7.48, 7.32], [-5.98, 5.99, 7.13], [-5.99, 5.98, 9.32], [-4.49, 7.48, 9.3], [-4.49, 7.48, 11.4], [-5.99, 5.98, 11.43], [-5.97, 6.0, 13.54], [-4.5, 7.48, 13.52], [-4.51, 7.48, 15.65], [-5.99, 5.98, 15.66], [-5.94, 5.98, 17.78], [-4.51, 7.54, 17.81], [-4.49, 10.47, 7.32], [-5.98, 8.98, 7.13], [-5.99, 8.98, 9.32], [-4.49, 10.47, 9.3], [-4.49, 10.47, 11.4], [-5.99, 8.98, 11.43], [-6.01, 8.97, 13.52], [-4.49, 10.47, 13.5], [-4.51, 10.47, 15.61], [-6.0, 8.98, 15.69], [-6.07, 9.08, 17.98], [-4.46, 10.47, 17.6], [-1.5, 4.49, 7.32], [-2.99, 2.99, 7.13], [-3.0, 2.99, 9.32], [-1.5, 4.49, 9.3], [-1.5, 4.49, 11.4], [-2.99, 2.99, 11.43], [-2.98, 3.01, 13.54], [-1.5, 4.49, 13.52], [-1.52, 4.49, 15.66], [-3.0, 2.99, 15.62], [-2.94, 2.97, 17.69], [-1.52, 4.51, 17.84], [-1.5, 7.48, 7.32], [-2.99, 5.99, 7.13], [-3.0, 5.98, 9.32], [-1.5, 7.48, 9.3], [-1.5, 7.48, 11.4], [-2.99, 5.98, 11.43], [-3.0, 5.98, 13.51], [-1.5, 7.48, 13.49], [-1.53, 7.47, 15.6], [-3.01, 5.98, 15.67], [-3.06, 6.0, 18.09], [-1.5, 7.49, 17.61], [-4.49, 4.49, 7.32], [-2.99, 8.98, 7.13], [-3.0, 8.98, 9.32], [-4.49, 4.49, 9.3], [-4.49, 4.49, 11.4], [-2.99, 8.98, 11.43], [-3.01, 8.97, 13.54], [-4.49, 4.49, 13.52], [-4.48, 4.5, 15.65], [-3.0, 8.98, 15.62], [-3.03, 8.96, 17.61], [-4.49, 4.39, 17.79], [-7.48, 7.48, 7.32], [-8.98, 5.99, 7.13], [2.99, 5.98, 9.32], [-7.48, 7.48, 9.3], [-7.48, 7.48, 11.4], [-5.99, 11.97, 11.43], [0.0, -0.0, 13.53], [-7.48, 7.49, 13.53], [-7.48, 7.5, 15.67], [-8.98, 5.99, 15.62], [-5.95, 11.92, 17.65], [-7.48, 7.43, 17.84], [1.5, 4.49, 7.32], [0.0, 2.99, 7.13], [-0.0, 2.99, 9.32], [1.5, 4.49, 9.3], [1.49, 4.49, 11.4], [-0.0, 2.99, 11.43], [0.01, 3.0, 13.52], [1.49, 4.49, 13.52], [1.49, 4.47, 15.64], [-0.0, 3.0, 15.69], [0.0, 2.98, 17.93], [1.46, 4.58, 17.74], [-1.5, 1.49, 7.32], [0.0, 5.99, 7.13], [-0.0, 5.98, 9.32], [-1.5, 1.49, 9.3], [-1.5, 1.5, 11.4], [-0.0, 5.98, 11.43], [-0.02, 5.97, 13.54], [-1.49, 1.5, 13.5], [-1.48, 1.51, 15.61], [-0.01, 5.99, 15.64], [-0.08, 6.05, 17.65], [-1.49, 1.48, 17.64], [-2.34, 1.94, 31.32], [-0.21, 5.55, 31.07], [-1.05, 7.9, 30.83], [-4.43, 2.99, 29.29], [-2.28, 1.76, 28.9], [-0.13, 5.32, 28.58], [-0.5, 6.36, 27.12], [-1.34, 8.73, 26.76], [-2.18, 1.51, 26.41], [-2.56, 2.55, 24.97], [-0.41, 6.1, 24.6], [-1.25, 8.48, 24.25], [1.36, 5.92, 22.78], [-2.47, 2.31, 22.46], [-0.31, 5.87, 22.06], [-0.68, 6.94, 20.58], [1.46, 5.64, 20.25], [-2.43, 2.13, 20.03], [-2.34, 6.73, 31.32], [-3.2, 4.36, 31.07], [-4.04, 6.7, 30.83], [-4.43, 7.77, 29.29], [-2.28, 6.54, 28.9], [-3.12, 4.12, 28.58], [-3.5, 5.17, 27.12], [-4.34, 7.53, 26.76], [-2.18, 6.3, 26.41], [-2.56, 7.33, 24.97], [-3.4, 4.91, 24.61], [-4.24, 7.28, 24.25], [-1.63, 4.73, 22.79], [-2.47, 7.1, 22.44], [-3.3, 4.67, 22.07], [-3.7, 5.74, 20.63], [-1.53, 4.51, 20.2], [-2.38, 6.85, 20.06], [-5.34, 5.53, 31.32], [-3.2, 9.14, 31.07], [-7.04, 5.51, 30.83], [-7.42, 6.58, 29.29], [-5.27, 5.35, 28.9], [-3.12, 8.91, 28.58], [-3.5, 9.95, 27.12], [-7.33, 6.34, 26.76], [-5.17, 5.1, 26.41], [-5.55, 6.14, 24.97], [-3.4, 9.7, 24.6], [-7.24, 6.08, 24.24], [-4.62, 3.53, 22.78], [-5.46, 5.9, 22.46], [-3.31, 9.46, 22.06], [-6.7, 4.54, 20.61], [-4.52, 3.4, 20.24], [-5.43, 5.72, 20.09], [-5.34, 10.32, 31.32], [-6.2, 7.95, 31.07], [1.94, 4.31, 30.83], [1.56, 5.38, 29.29], [-5.27, 10.14, 28.9], [-6.11, 7.72, 28.58], [-6.49, 8.76, 27.12], [1.65, 5.14, 26.76], [-5.17, 9.89, 26.41], [-5.55, 10.93, 24.97], [-6.39, 8.5, 24.6], [1.75, 4.88, 24.24], [-4.62, 8.32, 22.79], [-5.47, 10.68, 22.44], [-6.29, 8.26, 22.07], [-6.67, 9.31, 20.6], [-4.51, 8.05, 20.23], [-5.38, 10.44, 19.99], [0.65, 3.14, 31.32], [-0.21, 0.76, 31.07], [-1.05, 3.11, 30.83], [-1.44, 4.18, 29.29], [0.71, 2.95, 28.9], [-0.13, 0.53, 28.58], [-0.5, 1.57, 27.12], [-1.34, 3.94, 26.76], [0.81, 2.71, 26.41], [0.43, 3.74, 24.97], [-0.4, 1.31, 24.6], [-1.24, 3.69, 24.25], [-7.62, 7.12, 22.78], [0.52, 3.5, 22.45], [-0.32, 1.06, 22.06], [-0.74, 2.13, 20.63], [-7.53, 6.96, 20.2], [0.58, 3.27, 20.1]], "largest_force_eV_per_A": 0.069}, "run_times": ["structure search with the learned potential PET-MAD and D3 (186 atoms): 214 s on 16 vCPUs (AMD EPYC).", "r²SCAN+rVV10 relaxation of a slab in our DFT code, 3 runs (90 to 186 atoms): 116 to 704 s each on 16 vCPUs (Intel Xeon).", "r²SCAN+rVV10 single point of a slab in our DFT code (186 atoms): 485 s on 60 vCPUs (Intel Xeon).", "r²SCAN+rVV10 single point of a slab in our DFT code, 2 runs (90 to 96 atoms): 68 to 187 s each on 16 vCPUs (AMD EPYC, Intel Xeon)."]}